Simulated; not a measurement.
{"formula": "C16H22Cl6F2N2Sn", "space_group": "P-1", "property": "band gap", "method": {"name": "HSE06, without phonons or spin–orbit coupling, but for the values that name the coupling", "program": "dft", "known_error": ""}, "notes": ["HSE06's band edges were sought on its k-mesh, at points where the ground state's bands lie at or near their edges, and where its own levels pointed to a narrower gap. So a place that symmetry doesn't fix is usually taken from those bands, and is only rough.", "The change that spin–orbit coupling makes to the gap is from HSE06 made self-consistent with it.", "Coordinates of k are in the reciprocal axes of the conventional cell."], "values": {"band_gap_eV": 3.79, "gap_type": "indirect, but nearly direct", "valence_top_at": "near k = (−0.05, 0.27, 0.3)", "conduction_bottom_at": "zone-boundary point k = (0, 0, 0.5)", "least_direct_gap_eV": 3.81, "least_direct_gap_at": "zone-boundary point k = (0, 0, 0.5)", "band_gap_with_spin_orbit_eV": 3.8, "least_direct_gap_with_spin_orbit_eV": 3.82}, "measured": ["Measured: optical gap 4.24 eV."], "structure": {"cell": {"a": 7.163, "b": 7.92, "c": 10.638, "alpha": 89.31, "beta": 95.04, "gamma": 113.44}, "sites": [["N", "2i", 0.3795, 0.802, 0.1914], ["H", "2i", 0.0446, 0.5883, 0.7043], ["H", "2i", 0.1545, 0.9247, 0.3786], ["H", "2i", 0.2804, 0.5254, 0.2454], ["H", "2i", 0.2362, 0.558, 0.081], ["H", "2i", 0.2407, 0.8137, 0.1857], ["H", "2i", 0.3491, 0.5225, 0.6754], ["H", "2i", 0.3659, 0.1462, 0.6781], ["H", "2i", 0.4881, 0.6009, 0.1484], ["H", "2i", 0.4643, -0.027, 0.6866], ["H", "2i", 0.4416, 0.3408, 0.5028], ["H", "2i", 0.4594, 0.8844, 0.1224], ["Sn", "1a", 0, 0, 0], ["C", "2i", 0.086, 0.7569, 0.5413], ["C", "2i", 0.1353, 0.6439, 0.626], ["C", "2i", 0.1984, 0.8348, 0.441], ["C", "2i", 0.3065, 0.6087, 0.609], ["C", "2i", 0.3433, 0.6072, 0.1647], ["C", "2i", 0.3685, 0.7958, 0.424], ["C", "2i", 0.4226, 0.684, 0.5086], ["C", "2i", 0.4947, 0.879, 0.3167], ["Cl", "2i", 0.105, 0.2617, 0.855], ["Cl", "2i", 0.2162, 0.8694, 0.9073], ["Cl", "2i", 0.2858, 0.1715, 0.1523], ["F", "2i", 0.0787, 0.2059, 0.4423]], "relaxed_in": "r²SCAN+rVV10", "starting_structure": "a measured one from the Crystallography Open Database"}, "ground_state": {"method": "r²SCAN+rVV10", "program": "dft", "energy_above_hull_meV_per_atom": 136, "band_gap_eV": 3.05, "band_gap_with_spin_orbit_eV": 3.05, "magnetic_order": "none"}, "notes_on_the_results": {"notes": ["At their nearest, the two edges' k-points lie 0.25 Å⁻¹ apart.", "The remaining notes are on the crystal's structure and ground state.", "Its volume ends 6% smaller than in the measured structure from which it began. The calculation leaves out thermal and zero-point expansion."]}, "run_times": {"this_property": ["HSE06 single point with band energies, 2 runs (49 atoms): 25 s (8 k-points, bands at 2 k-points) and 40 s (12 k-points, bands at 7 k-points) on 16 vCPUs (Intel Xeon).", "HSE06+SOC single point with band energies (49 atoms, 8 k-points, bands at 2 k-points): 3.2 min on 32 vCPUs (Intel Xeon).", "Together these used 2.0 vCPU-hours."]}}